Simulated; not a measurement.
{"formula": "TiMnSn", "space_group": "P6_3/mmc", "property": "a calculation that gave no result", "of": {"calculation": "magnetocrystalline anisotropy", "settings": {"functional": "r2SCAN", "self-consistent": false}}, "method": {"name": "magnetocrystalline anisotropy, for the crystal as relaxed in r²SCAN", "program": "dft"}, "notes": ["The remaining notes are on the crystal's structure and ground state.", "r²SCAN can give a metal moments that are too large, or that the real one lacks, and can choose the wrong order.", "r²SCAN's large moments on Mn made several metals' volumes over 5% too large in our tests."], "structure": {"cell": {"a": 4.603, "c": 5.764}, "sites": [["Ti", "2a", 0, 0, 0], ["Mn", "2c", "1/3", "2/3", 0.25], ["Sn", "2d", "1/3", "2/3", 0.75]], "relaxed_in": "r²SCAN", "starting_structure": "a calculated one from the Alexandria database"}, "ground_state": {"method": "r²SCAN", "program": "dft", "energy_above_hull_meV_per_atom": 0, "magnetic_order": "ferrimagnetic"}, "notes_on_the_results": {"notes": ["The anisotropy is not settled, since the spins' response to spin–orbit coupling comes out unstable. An unstable response may be the method's fault, or the calculated collinear order may be no minimum.", "The remaining notes are on the crystal's structure and ground state.", "The crystal's relaxation began in space group Pnma with 12 atoms in the primitive cell, and ended within 0.03 Å of the higher symmetry of space group P6_3/mmc."]}, "run_times": {"this_calculation": ["r²SCAN single point with force-theorem magnetic anisotropy, stopped by an error, 3 runs (12 atoms, 192 k-points, spin-polarised): 52 s to 2.9 min each on 16 vCPUs (Intel Xeon), summing to 6.1 min."]}}